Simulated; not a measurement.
{"formula": "ZnSi64", "space_group": "P-43m", "property": "refractive index and optical absorption", "method": {"name": "r²SCAN by independent particles, moved to HSE06's gap, without excitons, local fields, phonons or spin–orbit coupling", "program": "dft", "known_error": "In our tests on 54 crystals with direct gaps over 1.2 eV, it missed the refractive index measured below the gap by 3% on average, while Abbe numbers were about a quarter too high, and absorption near the edge was often only half the measured."}, "caution": "Some of these results are doubtful; see the notes after them.", "structure": {"cell": {"a": 10.915}, "sites": [["Zn", "1a", 0, 0, 0], ["Si", "4e", 0.1297, 0.1297, 0.1297], ["Si", "4e", 0.2545, 0.2545, 0.2545], ["Si", "4e", 0.625, 0.625, 0.625], ["Si", "4e", 0.75, 0.75, 0.75], ["Si", "6f", 0.2529, 0, 0], ["Si", "6g", 0.2501, 0.5, 0.5], ["Si", "12h", 0.2503, 0.5, 0], ["Si", "12i", 0.1255, 0.1255, 0.624], ["Si", "12i", 0.3762, 0.3762, 0.1247]], "relaxed_in": "r²SCAN", "starting_structure": "a calculated one from the Open Quantum Materials Database"}, "values": {"refractive_index_at_long_wavelengths": 4.29, "electronic_permittivity": 18.4, "refractive_index_at_589_nm": 3.77, "abbe_number": null, "onset_of_direct_absorption_at_1_per_μm_eV": 0.53, "onset_above_band_gap_eV": 0.37, "onset_of_direct_absorption_at_10_per_μm_eV": 0.68, "direct_absorption_at_589_nm_per_μm": 3.2, "efficiency_of_an_ideal_solar_cell_0.5_μm_thick_by_direct_absorption_percent": 0.7}, "ground_state": {"method": "r²SCAN", "program": "dft", "energy_above_hull_meV_per_atom": 39, "magnetic_order": "none"}, "notes_on_the_results": {"notes": ["Every transition is moved up by 0.08 eV, which makes the least direct gap 0.43 eV, as in HSE06. The band gap in HSE06 is 0.16 eV, and without phonons nothing is absorbed between the two. The calculated cell is nearly 32 copies of a smaller one, whose bands it folds together, so the least direct gap here may be an indirect gap of that smaller cell.", "The transition across r²SCAN's least direct gap, at X in this cell's folded zone, is weak: its Kane energy 2|p|²/m is 0.05 eV, as a mean over polarisations. The first transition at that point whose mean Kane energy is 1 eV or more lies 2.56 eV higher.", "Up to 7 eV, the mean ε₂, smoothed by 0.1 eV, has peaks of 14 at 0.7 eV and 46 at 4.1 eV.", "Light of 589 nm lies above the direct gap, so the index there is the real part of a complex one, which we haven't tested and which can change fast with the wavelength. The index rises by 0.6855 from 656 to 486 nm, for an Abbe number of 4.1, which doesn't count, since the crystal absorbs at or near those wavelengths.", "Sunlight (AM1.5G) offers 69.0 mA/cm² above the band gap of 0.16 eV, of which a film 500 nm thick on a mirror, with no reflection at its front, absorbs 65.2 by direct transitions. With only the radiative loss of a perfect absorber with that gap, a film's efficiency would be 0.7%.", "The onsets share the error of HSE06's gap. In our tests on 27 semiconductors to which it gave under 1 eV, HSE06 missed the measured gap by 0.2 eV on average.", "The remaining notes are on the crystal's structure and ground state.", "In r²SCAN, a gap as narrow as this crystal's is often half the real one, or less."]}, "run_times": {"this_property": ["HSE06 single point with band energies, 2 runs (65 atoms, 4 k-points): 35 s (bands at 3 k-points) and 42 s (bands at 4 k-points) on 32 vCPUs (AMD EPYC).", "r²SCAN single point with independent-particle optics (65 atoms, 54 k-points, 382 bands, k·p interpolation between the k-points): 56 s on 16 vCPUs (AMD EPYC).", "r²SCAN single point with independent-particle optics (65 atoms, 54 k-points, 1 k-point for the optics, 77 empty bands): 45 s on 16 vCPUs (AMD EPYC).", "Together these used 68 vCPU-minutes."]}}